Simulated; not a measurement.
{"reaction": "MoO2Cl2 + NH3 → MoO2Cl(NH2) + HCl", "what": "Exchange of Cl in dichlorodioxomolybdenum with NH3, in the gas", "ligands": {"NH2": "amido"}, "about": "Each species is calculated as one uncharged molecule in vacuum, in its lowest form found, whatever its form in a real solid, liquid or vapour. Molecules are chosen to fill series, and some have never been made.", "series": ["Exchange of Cl in MO2Cl2 with NH3, in the gas", "Exchange of X in MoO2X2 with NH3, in the gas", "Exchange of Cl in MoO2Cl2 with a co-reactant, in the gas"], "method": {"program": "The DFT code, in Gaussian basis sets, with all electrons and scalar relativity (X2C).", "structures": "Shapes, conformers and spins were searched with the learned potential OrbMol-v2. The lowest few of each spin were then relaxed in PBE0-D3(BJ), which also gave the harmonic vibrations. That used x2c-TZVPPall on C and H, and the energies' basis on other atoms.", "energies": "Single points on those structures, each with a search for lower electronic states, in x2c-TZVPPall (quadruple zeta from K on) with added diffuse functions, and with no counterpoise correction. Open shells are unrestricted, and so is a singlet where that lowers it. Each species has the spin that is lowest in ωB97M-V, which is the main method. ωB97M(2) is a double hybrid.", "CCSD(T)": "On restricted Hartree–Fock orbitals, in x2c-TZVPPall, plus MP2's change on going to x2c-QZVPPall with added diffuse functions. Hf to Hg instead have cc-pwCVTZ-PP and cc-pwCVQZ-PP, with core potentials. The valence is correlated, with any shells just under it, and the rest is frozen. It isn't extrapolated to a complete basis.", "thermal_terms": "An ideal gas at 1 bar, of rigid rotors with PBE0-D3(BJ)'s unscaled harmonic vibrations. The entropy of modes under about 100 cm⁻¹ is damped by Grimme's formula. Only one conformer counts, so entropies and free energies of floppy molecules are rough. All the methods share these terms, and the spin–orbit shift.", "charges_and_bond_orders": "Intrinsic charges and spin populations come from the DFT code's own form of intrinsic atomic orbitals, and bond orders are Wiberg–Mayer indices in similar orbitals.", "spin_orbit_coupling": "Its shift is that of self-consistent two-component PBE0, in a triple-zeta basis with spin–orbit core potentials on heavy atoms. A light degenerate radical has its first-order lowering instead, and a free F, Cl or Br atom has its hydride's shift plus that lowering (an atom's from the DFT code's built-in PBE atom)."}, "check_against_measurements": "This reaction counts as unchecked, as the check had too few cases like it. On 30 measured exchange enthalpies (nearly all the mean, per ligand, of replacing all of a centre's halides, methyls or hydrides with HF or water), ωB97M-V is off by a mean of 5 kJ/mol (11%), and passes the marks that were set beforehand.", "check_of_the_search": "Of 139 random reactions that were searched again, with 2.5 times the effort and other random starts, 0 of 263 species and 2 of 32 saddles came out over 4 kJ/mol lower. The largest fall in a barrier was 41 kJ/mol (13%). The reaction enthalpies moved by a mean of 0.1 kJ/mol (0.04%). That leaves out 1 whose repeat hadn't ended.", "products_less_reactants": {"enthalpy_at_298_K_kJ_per_mol": {"ωB97M-V": 38.9, "PBE0-D3(BJ)": 42.0, "r²SCAN-D4": 45.6, "ωB97M(2)": 46.7, "CCSD(T)": 40.1}, "agreement": "The 5 values agree on its sign. They span 8 kJ/mol, or 20% of ωB97M-V's.", "its_parts_kJ_per_mol": {"ωB97M-V electronic energy": 48.3, "spin–orbit shift": 0.0, "PBE0-D3(BJ) zero-point energy": -9.3, "heating to 298 K": -0.1}, "PBE0-D3(BJ)_entropy_at_298_K_J_per_mol_K": 0, "ωB97M-V_Gibbs_energy_at_1_bar_kJ_per_mol": {"298 K": 39, "500 K": 38, "700 K": 37}, "D3(BJ)_dispersion's_part_of_PBE0's_value_kJ_per_mol": 0.0}, "barrier": {"path": "One step, in the reactant's spin, in which one molecule of the co-reactant binds to the centre, and passes a hydrogen to the leaving ligand's donor atom. No other mechanism was searched, and one may be faster. Any complex of the two reactants isn't calculated here. Where a Lewis acid meets a base such as NH3 or H2O, the barrier from their complex can be higher by 100 kJ/mol or more.", "search": "It's the lowest found in 16 tries with the learned potential OrbMol-v2, refined in PBE0-D3(BJ). It was followed downhill to both sides in PBE0-D3(BJ) too.", "check_against_measurements": "This kind of step is unchecked, as the check had no such case. A check on 9 measured activation energies (of β-hydride elimination from alkyls of B, Al and Ga, and of the decay of SiH4, Si2H6 and GeH4) missed its marks, as only 5 gave a saddle in PBE0. With ωB97M-V added for such saddles, 9 of the same cases give one, and ωB97M-V is off by a mean of 10 kJ/mol (6.3%), and most on Si2H6, whose saddle lies under its products. Its changes between like molecules are 83% off, and too few are clear for a verdict.", "from_the_separate_reactants_to_the_saddle_without_tunnelling": {"enthalpy_at_298_K_kJ_per_mol": {"ωB97M-V": 70.0, "PBE0-D3(BJ)": 60.3, "r²SCAN-D4": 59.6, "ωB97M(2)": 72.7, "CCSD(T)": 69.6}, "agreement": "The 5 values agree on its sign. They span 13 kJ/mol, or 19% of ωB97M-V's.", "its_parts_kJ_per_mol": {"ωB97M-V electronic energy": 81.6, "spin–orbit shift": 0.0, "PBE0-D3(BJ) zero-point energy": -7.4, "heating to 298 K": -4.2}, "PBE0-D3(BJ)_entropy_at_298_K_J_per_mol_K": -139, "ωB97M-V_Gibbs_energy_at_1_bar_kJ_per_mol": {"298 K": 112, "500 K": 141, "700 K": 170}, "D3(BJ)_dispersion's_part_of_PBE0's_value_kJ_per_mol": -10.0}, "saddle_in_PBE0-D3(BJ)": {"imaginary_wavenumber_cm⁻¹": 550, "breaking": [{"bond": "N–H", "length_Å": 1.401, "order": 0.34}, {"bond": "Mo–Cl", "length_Å": 3.139, "order": 0.12}], "forming": [{"bond": "Cl–H", "length_Å": 1.456, "order": 0.57}, {"bond": "Mo–N", "length_Å": 2.039, "order": 0.68}], "moving_hydrogen's_intrinsic_charge_e": 0.24, "centre's_intrinsic_charge_e": 1.65, "atoms_Å": "Mo 0.000 0.000 0.000; O 0.458 -1.398 -0.762; O -1.524 -0.289 0.599; Cl 1.222 0.465 1.833; Cl 2.465 1.425 -1.321; N -0.328 1.422 -1.424; H 1.045 1.679 -1.521; H -0.614 1.073 -2.333; H -0.948 2.180 -1.161"}}, "rates": {"method": "Transition-state theory for this one path, with no tunnelling or recrossing, for a free precursor molecule in 100 Pa of the co-reactant. It's capped where the step or its reverse would outrun the collisions of hard spheres 5 Å across. Where the two bind by over about 90 kJ/mol, most of the precursor can be held as their complex, and reacts more slowly than this. It's the forward rate alone, in the high-pressure limit, so a small molecule at a reactor's pressure can be far slower, and a surface far faster. The rates aren't checked against measurements, and an error of 10 kJ/mol changes one 8-fold at 300 °C. The methods share their entropies, whose error can be tenfold too, and isn't in the spread.", "200 °C": {"log10_of_the_rate_per_s": {"ωB97M-V": -5.1, "PBE0-D3(BJ)": -4.1, "r²SCAN-D4": -4.0, "ωB97M(2)": -5.4, "CCSD(T)": -5.1}, "spread_across_methods_in_powers_of_ten": 1.5, "in_ωB97M-V": {"set_by": "the saddle", "ΔH_kJ_per_mol": 71, "log10_of_the_prefactor_of_exp(−ΔH/RT)_per_s": 2.7}}, "300 °C": {"log10_of_the_rate_per_s": {"ωB97M-V": -3.7, "PBE0-D3(BJ)": -2.8, "r²SCAN-D4": -2.8, "ωB97M(2)": -4.0, "CCSD(T)": -3.7}, "spread_across_methods_in_powers_of_ten": 1.2, "in_ωB97M-V": {"set_by": "the saddle", "ΔH_kJ_per_mol": 72, "log10_of_the_prefactor_of_exp(−ΔH/RT)_per_s": 2.8}}, "400 °C": {"log10_of_the_rate_per_s": {"ωB97M-V": -2.7, "PBE0-D3(BJ)": -2.0, "r²SCAN-D4": -1.9, "ωB97M(2)": -2.9, "CCSD(T)": -2.7}, "spread_across_methods_in_powers_of_ten": 1.0, "in_ωB97M-V": {"set_by": "the saddle", "ΔH_kJ_per_mol": 73, "log10_of_the_prefactor_of_exp(−ΔH/RT)_per_s": 2.9}}}, "species": [{"species": "MoO2Cl2", "name": "dichlorodioxomolybdenum", "formula": "Cl2MoO2", "spin": "singlet", "starts_relaxed": {"by the learned potential": 16, "by DFT, until clearly higher": 3}, "in_PBE0-D3(BJ)": {"bonds_to_the_centre": [{"ligand": "O", "count": 2, "distances_Å": {"Mo–O": 1.66}, "bond_order": 1.88, "relaxed_force_constant_N_per_m": 878, "ligand's_intrinsic_charge_e": -0.46}, {"ligand": "Cl", "count": 2, "distances_Å": {"Mo–Cl": 2.246}, "bond_order": 0.85, "relaxed_force_constant_N_per_m": 282, "ligand's_intrinsic_charge_e": -0.33}], "angles_degrees": {"Cl–Mo–Cl": [111], "Cl–Mo–O": [110], "O–Mo–O": [107]}, "centre's_charge_e": {"intrinsic": 1.57, "Bader": 2.49}, "dipole_moment_D": 1.17, "highest_filled_level_eV": -9.98, "orbital_gap_eV": 6.18, "zero_point_energy_kJ_per_mol": 24.6, "entropy_at_298_K_J_per_mol_K": 338, "strongest_harmonic_infrared_bands_[cm⁻¹,km/mol]": [[243, 3], [447, 30], [462, 118], [1036, 182], [1073, 121]], "atoms_Å": "Mo 0.000 0.000 0.000; O -0.266 -1.165 -1.152; O -1.480 0.655 0.369; Cl 0.886 -0.942 1.836; Cl 1.343 1.594 -0.836"}}, {"species": "NH3", "name": "ammonia", "formula": "H3N", "smiles": "N", "spin": "singlet"}, {"species": "MoO2Cl(NH2)", "name": "amidochlorodioxomolybdenum", "formula": "H2ClMoNO2", "spin": "singlet", "starts_relaxed": {"by the learned potential": 24, "by DFT, until clearly higher": 3}, "in_PBE0-D3(BJ)": {"bonds_to_the_centre": [{"ligand": "O", "count": 2, "distances_Å": {"Mo–O": 1.671}, "bond_order": 1.82, "relaxed_force_constant_N_per_m": 845, "ligand's_intrinsic_charge_e": -0.52}, {"ligand": "Cl", "count": 1, "distances_Å": {"Mo–Cl": 2.269}, "bond_order": 0.79, "relaxed_force_constant_N_per_m": 261, "ligand's_intrinsic_charge_e": -0.39}, {"ligand": "NH2", "count": 1, "distances_Å": {"Mo–N": 1.915}, "bond_order": 1.03, "relaxed_force_constant_N_per_m": 405, "ligand's_intrinsic_charge_e": -0.21}], "angles_degrees": {"Cl–Mo–N": [110], "Cl–Mo–O": [110], "N–Mo–O": [108], "O–Mo–O": [111]}, "centre's_charge_e": {"intrinsic": 1.65, "Bader": 2.54}, "dipole_moment_D": 3.8, "highest_filled_level_eV": -8.84, "orbital_gap_eV": 6.19, "zero_point_energy_kJ_per_mol": 88.0, "entropy_at_298_K_J_per_mol_K": 343, "strongest_harmonic_infrared_bands_[cm⁻¹,km/mol]": [[488, 196], [728, 96], [1026, 228], [1057, 108], [3575, 120]], "atoms_Å": "Mo 0.000 0.000 0.000; O -0.399 -1.107 -1.187; O 0.273 1.507 -0.668; Cl -1.682 0.133 1.517; N 1.609 -0.585 0.858; H 2.331 0.044 1.178; H 1.923 -1.544 0.860"}}, {"species": "HCl", "name": "hydrogen chloride", "formula": "HCl", "smiles": "Cl", "spin": "singlet"}], "run_times": ["search over shapes, conformers and spins, with the learned potential OrbMol-v2, 4 runs (2 to 7 atoms): 9 to 28 s each on 4 vCPUs (AMD EPYC).", "PBE0-D3(BJ) relaxations and vibrations, in the DFT code, 4 runs (2 to 7 atoms): 4 to 222 s each on 4 vCPUs (AMD EPYC).", "single points in four functionals, with PBE0's charges and bond orders, in the DFT code, 5 runs (2 to 9 atoms): 8 to 62 s each on 4 vCPUs (AMD EPYC).", "PBE0 single points without and with spin–orbit coupling, in the DFT code, 5 runs (2 to 9 atoms): 3 to 11 s each on 4 vCPUs (AMD EPYC).", "CCSD(T) in a triple-zeta basis, and MP2 in a quadruple-zeta one, in the DFT code, 2 runs (5 to 7 atoms): 23 to 32 s each on 8 vCPUs (AMD EPYC).", "CCSD(T) in a triple-zeta basis, and MP2 in a quadruple-zeta one, in the DFT code, 2 runs (2 to 4 atoms): 3 s each on 4 vCPUs (AMD EPYC).", "search for the saddle point, with the learned potential OrbMol-v2 (9 atoms): 85 s on 4 vCPUs (AMD EPYC).", "PBE0-D3(BJ) saddle search and vibrations, in the DFT code (9 atoms): 499 s on 4 vCPUs (AMD EPYC).", "CCSD(T) in a triple-zeta basis, and MP2 in a quadruple-zeta one, in the DFT code (9 atoms): 49 s on 16 vCPUs (AMD EPYC)."]}